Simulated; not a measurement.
{"reaction": "PH2(SH) → PH + H2S", "what": "Reductive elimination of H–SH from (sulfanyl)phosphine, in the gas", "ligands": {"SH": "sulfanyl"}, "about": "Each species is calculated as one uncharged molecule in vacuum, in its lowest form found, whatever its form in a real solid, liquid or vapour. Molecules are chosen to fill series, and some have never been made.", "series": ["Reductive elimination of H–SH from MH2(SH), in the gas", "Reductive elimination of H–X from PH2X, in the gas"], "method": {"program": "The DFT code, in Gaussian basis sets, with all electrons and scalar relativity (X2C).", "structures": "Shapes, conformers and spins were searched with the learned potential OrbMol-v2. The lowest few of each spin were then relaxed in PBE0-D3(BJ), which also gave the harmonic vibrations. That used x2c-TZVPPall on C and H, and the energies' basis on other atoms.", "energies": "Single points on those structures, each with a search for lower electronic states, in x2c-TZVPPall (quadruple zeta from K on) with added diffuse functions, and with no counterpoise correction. Open shells are unrestricted, and so is a singlet where that lowers it. Each species has the spin that is lowest in ωB97M-V, which is the main method. ωB97M(2) is a double hybrid.", "CCSD(T)": "On restricted Hartree–Fock orbitals, in x2c-TZVPPall, plus MP2's change on going to x2c-QZVPPall with added diffuse functions. Hf to Hg instead have cc-pwCVTZ-PP and cc-pwCVQZ-PP, with core potentials. The valence is correlated, with any shells just under it, and the rest is frozen. It isn't extrapolated to a complete basis.", "thermal_terms": "An ideal gas at 1 bar, of rigid rotors with PBE0-D3(BJ)'s unscaled harmonic vibrations. The entropy of modes under about 100 cm⁻¹ is damped by Grimme's formula. Only one conformer counts, so entropies and free energies of floppy molecules are rough. All the methods share these terms, and the spin–orbit shift.", "charges_and_bond_orders": "Intrinsic charges and spin populations come from the DFT code's own form of intrinsic atomic orbitals, and bond orders are Wiberg–Mayer indices in similar orbitals.", "spin_orbit_coupling": "Only degenerate radicals' first-order lowering is counted, from their PBE0 orbitals, or for a free atom from the DFT code's built-in PBE atom."}, "check_against_measurements": "This reaction counts as unchecked, as the check had too few cases like it. On 16 measured enthalpies of reductive elimination (of H2, CH4, SiH4 or a halogen, mostly from groups 13 and 14), ωB97M-V is off by a mean of 11 kJ/mol (3.7%), and passes the marks that were set beforehand.", "check_of_the_search": "Of 139 random reactions that were searched again, with 2.5 times the effort and other random starts, 0 of 263 species and 2 of 32 saddles came out over 4 kJ/mol lower. The largest fall in a barrier was 41 kJ/mol (13%). The reaction enthalpies moved by a mean of 0.1 kJ/mol (0.04%). That leaves out 1 whose repeat hadn't ended.", "products_less_reactants": {"enthalpy_at_298_K_kJ_per_mol": {"ωB97M-V": 227.6, "PBE0-D3(BJ)": 223.5, "r²SCAN-D4": 217.1, "ωB97M(2)": 219.9, "CCSD(T)": 210.4}, "agreement": "The 5 values agree on its sign. They span 17 kJ/mol, or 8% of ωB97M-V's.", "its_parts_kJ_per_mol": {"ωB97M-V electronic energy": 238.4, "spin–orbit shift": 0.0, "PBE0-D3(BJ) zero-point energy": -17.0, "heating to 298 K": 6.1}, "PBE0-D3(BJ)_entropy_at_298_K_J_per_mol_K": 135, "ωB97M-V_Gibbs_energy_at_1_bar_kJ_per_mol": {"298 K": 187, "500 K": 160, "700 K": 132}, "D3(BJ)_dispersion's_part_of_PBE0's_value_kJ_per_mol": 5.3}, "barrier": {"path": "One step, in the reactant's spin, in which a hydrogen moves from the centre to the ligand, which leaves. No other mechanism was searched, and one may be faster. No saddle in the product's spin was searched, nor the crossing to it, so the real rate may be higher or lower by powers of ten.", "search": "It's the lowest found in 16 tries with the learned potential OrbMol-v2, refined in PBE0-D3(BJ). It was followed downhill to both sides in PBE0-D3(BJ) too.", "check_against_measurements": "This reaction counts as unchecked, as the check had too few cases like it. A check on 9 measured activation energies (of β-hydride elimination from alkyls of B, Al and Ga, and of the decay of SiH4, Si2H6 and GeH4) missed its marks, as only 5 gave a saddle in PBE0. With ωB97M-V added for such saddles, 9 of the same cases give one, and ωB97M-V is off by a mean of 10 kJ/mol (6.3%), and most on Si2H6, whose saddle lies under its products. Its changes between like molecules are 83% off, and too few are clear for a verdict.", "notes": ["The saddle is a singlet, and leads to products of that spin or to their complex. Reaching the triplet product needs a change of spin, and a saddle in that spin may lie lower."], "from_the_separate_reactants_to_the_saddle_without_tunnelling": {"enthalpy_at_298_K_kJ_per_mol": {"ωB97M-V": 243.2, "PBE0-D3(BJ)": 237.2, "r²SCAN-D4": 235.8, "ωB97M(2)": 246.3, "CCSD(T)": 242.5}, "agreement": "The 5 values agree on its sign. They span 10 kJ/mol, or 4% of ωB97M-V's.", "its_parts_kJ_per_mol": {"ωB97M-V electronic energy": 250.2, "spin–orbit shift": 0.0, "PBE0-D3(BJ) zero-point energy": -7.0, "heating to 298 K": 0.0}, "PBE0-D3(BJ)_entropy_at_298_K_J_per_mol_K": 6, "ωB97M-V_Gibbs_energy_at_1_bar_kJ_per_mol": {"298 K": 241, "500 K": 240, "700 K": 240}, "D3(BJ)_dispersion's_part_of_PBE0's_value_kJ_per_mol": -0.4}, "saddle_in_PBE0-D3(BJ)": {"imaginary_wavenumber_cm⁻¹": 718, "breaking": [{"bond": "P–H", "length_Å": 2.03, "order": 0.19}, {"bond": "P–S", "length_Å": 2.269, "order": 0.89}], "forming": [{"bond": "S–H", "length_Å": 1.396, "order": 0.78}], "moving_hydrogen's_intrinsic_charge_e": 0.17, "centre's_intrinsic_charge_e": -0.35, "atoms_Å": "P 0.000 0.000 0.000; H -0.009 1.411 0.206; H -0.910 1.097 -1.446; S 0.041 0.436 -2.226; H -0.972 -0.330 -2.685"}}, "rates": {"method": "Transition-state theory for this one path, with no tunnelling or recrossing. It's capped where the step or its reverse would outrun the collisions of hard spheres 5 Å across. No saddle in the product's spin was searched, nor the crossing to it, so the real rate may be higher or lower by powers of ten. It's the forward rate alone, in the high-pressure limit, so a small molecule at a reactor's pressure can be far slower, and a surface far faster. The rates aren't checked against measurements, and an error of 10 kJ/mol changes one 8-fold at 300 °C. The methods share their entropies, whose error can be tenfold too, and isn't in the spread.", "200 °C": {"log10_of_the_rate_per_s": {"ωB97M-V": -13.5, "PBE0-D3(BJ)": -12.9, "r²SCAN-D4": -12.7, "ωB97M(2)": -13.9, "CCSD(T)": -13.5}, "spread_across_methods_in_powers_of_ten": 1.2, "in_ωB97M-V": {"set_by": "the saddle", "ΔH_kJ_per_mol": 243, "log10_of_the_prefactor_of_exp(−ΔH/RT)_per_s": 13.2}}, "300 °C": {"log10_of_the_rate_per_s": {"ωB97M-V": -8.8, "PBE0-D3(BJ)": -8.2, "r²SCAN-D4": -8.1, "ωB97M(2)": -9.1, "CCSD(T)": -8.7}, "spread_across_methods_in_powers_of_ten": 1.0, "in_ωB97M-V": {"set_by": "the saddle", "ΔH_kJ_per_mol": 242, "log10_of_the_prefactor_of_exp(−ΔH/RT)_per_s": 13.3}}, "400 °C": {"log10_of_the_rate_per_s": {"ωB97M-V": -5.4, "PBE0-D3(BJ)": -5.0, "r²SCAN-D4": -4.9, "ωB97M(2)": -5.7, "CCSD(T)": -5.4}, "spread_across_methods_in_powers_of_ten": 0.8, "in_ωB97M-V": {"set_by": "the saddle", "ΔH_kJ_per_mol": 242, "log10_of_the_prefactor_of_exp(−ΔH/RT)_per_s": 13.3}}}, "species": [{"species": "PH2(SH)", "name": "(sulfanyl)phosphine", "formula": "H3PS", "spin": "singlet", "starts_relaxed": {"by the learned potential": 24, "by DFT, until clearly higher": 4}, "in_PBE0-D3(BJ)": {"bonds_to_the_centre": [{"ligand": "H", "count": 2, "distances_Å": {"P–H": 1.419}, "bond_order": 0.97, "relaxed_force_constant_N_per_m": 329, "ligand's_intrinsic_charge_e": 0.0}, {"ligand": "SH", "count": 1, "distances_Å": {"P–S": 2.118}, "bond_order": 1.02, "relaxed_force_constant_N_per_m": 235, "ligand's_intrinsic_charge_e": -0.13}], "angles_degrees": {"H–P–H": [93], "H–P–S": [97]}, "centre's_charge_e": {"intrinsic": 0.12, "Bader": 1.38}, "dipole_moment_D": 0.5, "highest_filled_level_eV": -7.5, "orbital_gap_eV": 6.8, "zero_point_energy_kJ_per_mol": 71.0, "entropy_at_298_K_J_per_mol_K": 267, "strongest_harmonic_infrared_bands_[cm⁻¹,km/mol]": [[219, 17], [501, 17], [740, 9], [1134, 22], [2401, 82]], "atoms_Å": "P 0.000 0.000 0.000; H 1.109 0.528 0.710; H -0.484 1.288 -0.345; S 1.009 -0.403 -1.818; H 0.503 -1.639 -1.943"}}, {"species": "PH", "name": "phosphorus monohydride", "formula": "HP", "spin": "triplet", "⟨S²⟩_in_ωB97M-V": 2.004, "spins_tried": ["singlet", "triplet"], "starts_relaxed": {"by the learned potential": 18, "by DFT, until clearly higher": 2}, "in_PBE0-D3(BJ)": {"bonds_to_the_centre": [{"ligand": "H", "count": 1, "distances_Å": {"P–H": 1.427}, "bond_order": 1.0, "relaxed_force_constant_N_per_m": 323, "ligand's_intrinsic_charge_e": 0.02}], "centre's_charge_e": {"intrinsic": -0.02, "Bader": 0.52}, "centre's_intrinsic_spin_population": 2.04, "dipole_moment_D": 0.44, "highest_filled_level_eV": -7.4, "orbital_gap_eV": 4.52, "zero_point_energy_kJ_per_mol": 14.2, "entropy_at_298_K_J_per_mol_K": 196, "strongest_harmonic_infrared_bands_[cm⁻¹,km/mol]": [[2372, 63]], "atoms_Å": "P 0.000 0.000 0.000; H -0.622 0.498 1.184"}}, {"species": "H2S", "name": "hydrogen sulfide", "formula": "H2S", "smiles": "S", "spin": "singlet"}], "run_times": ["search over shapes, conformers and spins, with the learned potential OrbMol-v2, 3 runs (2 to 5 atoms): 14 to 26 s each on 4 vCPUs (AMD EPYC).", "PBE0-D3(BJ) relaxations and vibrations, in the DFT code, 3 runs (2 to 5 atoms): 7 to 36 s each on 4 vCPUs (AMD EPYC).", "single points in four functionals, with PBE0's charges and bond orders, in the DFT code, 4 runs (2 to 5 atoms): 8 to 31 s each on 4 vCPUs (AMD EPYC).", "CCSD(T) in a triple-zeta basis, and MP2 in a quadruple-zeta one, in the DFT code, 4 runs (2 to 5 atoms): 4 to 12 s each on 4 vCPUs (AMD EPYC, Intel Xeon).", "search for the saddle point, with the learned potential OrbMol-v2 (5 atoms): 55 s on 4 vCPUs (AMD EPYC).", "PBE0-D3(BJ) saddle search and vibrations, in the DFT code (5 atoms): 56 s on 4 vCPUs (AMD EPYC)."]}